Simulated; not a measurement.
{"formula": "Zr3Cu4Zn2", "space_group": "P-3m1", "property": "orbital make-up of the electronic states", "method": {"name": "r²SCAN, with Löwdin's projections of the states", "program": "our DFT code", "known_error": "In our tests on 61 crystals, our DFT code and VASP agreed within 0.05 eV on a centre and 1 point on a share nine times in ten, but another choice of orbitals often changes a share by 10 to 60% of itself, and typically moves a centre by 0.1 eV, or by 0.3 for an early metal's d and 0.7 for a metal's p."}, "notes": ["Our DFT code projects the states on free atoms' orbitals, made orthogonal by Löwdin's method, and our own script averages over energy, so counts and shares are approximate.", "A shell's centre is the mean energy of the middle 80% of its filled states, over all its element's atoms, and its marks are the means around their 10% and 90% points. Its count includes its share of the bonds, so a formally empty shell has one too.", "In our tests against measurement (in arXiv:1505.05245 and arXiv:2007.11150), r²SCAN put the d states of Zn and Cd 1.6 to 3.2 eV too high.", "Energies are from the Fermi level, and states are counted down to −12 eV, or −17 for Zr 4d and Zn 3d. A shell may have gaps between its marks, so its centre is a mean and needn't be a level. Weight in a distant band can pull a mark far out, and the centre too.", "Densities of states are of both spins, and are converged to about 5%, except beside narrow peaks and in dips. Those at the Fermi level are averaged over about 0.1 eV, so beside a steep edge they take in its tail.", "The rest of the states lies in shells that aren't named, such as most elements' outer s, or in no orbital, as between the atoms. Most metals' empty p shells aren't projected on, so their neighbours' counts and shares take in part of that weight."], "values": {"filled_shells": {"Zr 4d": {"electrons_per_atom": 3.5, "centre_eV": -2.17, "lower_mark_eV": -5.0, "upper_mark_eV": -0.3}, "Cu 3d": {"electrons_per_atom": 9.7, "centre_eV": -3.48, "lower_mark_eV": -4.2, "upper_mark_eV": -2.6}, "Zn 3d": {"electrons_per_atom": 9.9, "centre_eV": -7.18, "lower_mark_eV": -7.3, "upper_mark_eV": -7.0}}, "states_at_the_fermi_level_per_eV_per_atom": 0.44, "mean_states_per_eV_per_atom_in_ranges_from_the_fermi_level": {"−1.5 to 0 eV": 0.61, "−0.3 to 0 eV": 0.55, "0 to 0.3 eV": 0.33, "0 to 1.5 eV": 0.45}, "shares_at_the_fermi_level_percent": {"Zr 4d": 66, "Cu 3d": 11, "Zn 3d": 1, "the rest": 22}, "states_at_the_fermi_level_per_eV_per_atom_of_its_element": {"Zr 4d": 0.87, "Cu 3d": 0.11, "Zn 3d": 0.015}}, "structure": {"cell": {"a": 4.471, "c": 8.165}, "sites": [["Zr", "1a", 0, 0, 0], ["Zr", "2d", "1/3", "2/3", 0.3995], ["Cu", "2c", 0, 0, 0.345], ["Cu", "2d", "1/3", "2/3", 0.0743], ["Zn", "2d", "1/3", "2/3", 0.7711]], "relaxed_in": "r²SCAN", "starting_structure": "a calculated one from the Alexandria database"}, "ground_state": {"method": "r²SCAN", "program": "our DFT code", "energy_above_hull_meV_per_atom": 84, "magnetic_order": "none"}, "notes_on_the_results": {"notes": ["Within 1.5 eV of the Fermi level the density of states, per eV and atom and averaged over about 0.1 eV, is highest (0.83) at −0.95 eV. It stays above half of that from −2.38 to +0.03 eV, which reaches beyond those 1.5 eV. Within 1.5 eV of the Fermi level it is lowest (0.30) at +0.15 eV.", "The remaining notes are on the crystal's structure and ground state.", "Another structure of this formula, one from Alexandria in space group Cccm, lies 46 meV per atom below the crystal."]}, "run_times": {"this_property": ["Our DFT code, r²SCAN single point with density of states (9 atoms, 405 k-points, 2,312-point k-mesh for the density of states): 20 s on 16 vCPUs (AMD EPYC)."]}}